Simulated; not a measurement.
{"formula": "Zr5Au3", "space_group": "P6_3/mcm", "property": "Bader charges", "method": {"name": "r²SCAN, with Bader's analysis of the density", "program": "our DFT code", "known_error": "In our tests on over 100 crystals, our DFT code's and VASP's mean charges of an element differed by 0.01 e in the median, and by about 0.3 e at most, in perchlorates, where our DFT code's match a calculation with all the electrons."}, "notes": ["Sites are numbered by element in the order of the structure's list, and are given only where an element's atoms differ by 0.05 e or more.", "A Bader charge is not an oxidation state: in a salt it's usually smaller, and in an alloy it also counts how the atoms share the space.", "Our own script averages the atoms' charges, and gives any maximum of the density on a bond between two like atoms of a non-metal or metalloid to those atoms.", "Electrons between the atoms, as in an electride, count as an atom's unless the density has a maximum there.", "The values leave out spin–orbit coupling."], "caution": "The crystal's structure or ground state is in some doubt; see the notes after the results.", "values": {"mean_charges_e": {"Zr": 1.27, "Au": -2.12}, "charges_of_unlike_sites_e": {"Zr1": 1.2, "Zr2": 1.31}, "mean_basin_volumes_Å3": {"Zr": 16.7, "Au": 27.7}}, "structure": {"cell": {"a": 8.481, "c": 5.348}, "sites": [["Zr", "4d", "1/3", "2/3", 0], ["Zr", "6g", 0.2439, 0, 0.25], ["Au", "6g", 0.6028, 0, 0.25]], "relaxed_in": "r²SCAN", "starting_structure": "a calculated one from the Alexandria database"}, "ground_state": {"method": "r²SCAN", "program": "our DFT code", "energy_above_hull_meV_per_atom": 27, "magnetic_order": "ferromagnetic", "kind_of_order_is_decided_in_this_method": false}, "notes_on_the_results": {"notes": ["The remaining notes are on the crystal's structure and ground state.", "The magnetic order is undecided, since the lowest states are too close to rank with confidence. DFT often gives a metal weak moments that the real one lacks, so this one's may not be real."]}, "run_times": {"this_property": ["Our DFT code, r²SCAN single point with Bader charges (16 atoms, 324 k-points, spin-polarised): 68 s on 16 vCPUs (Intel Xeon)."]}}